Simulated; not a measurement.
{"formula": "BaMg2Pt3", "space_group": "P6/mmm", "property": "Bader charges", "method": {"name": "r²SCAN, with Bader's analysis of the density", "program": "our DFT code", "known_error": "In our tests on over 100 crystals, our DFT code's and VASP's mean charges of an element differed by 0.01 e in the median, and by about 0.3 e at most, in perchlorates, where our DFT code's match a calculation with all the electrons."}, "notes": ["A Bader charge is not an oxidation state: in a salt it's usually smaller, and in an alloy it also counts how the atoms share the space.", "Our own script averages the atoms' charges, and gives any maximum of the density on a bond between two like atoms of a non-metal or metalloid to those atoms.", "Electrons between the atoms, as in an electride, count as an atom's unless the density has a maximum there.", "The values leave out spin–orbit coupling."], "values": {"mean_charges_e": {"Ba": 1.25, "Mg": 1.56, "Pt": -1.45}, "mean_basin_volumes_Å3": {"Ba": 25.1, "Mg": 5.8, "Pt": 28.1}}, "structure": {"cell": {"a": 5.796, "c": 4.152}, "sites": [["Ba", "1a", 0, 0, 0], ["Mg", "2c", "1/3", "2/3", 0], ["Pt", "3g", 0.5, 0, 0.5]], "relaxed_in": "r²SCAN", "starting_structure": "a calculated one from the Alexandria database"}, "ground_state": {"method": "r²SCAN", "program": "our DFT code", "energy_above_hull_meV_per_atom": 98, "magnetic_order": "none"}, "run_times": {"this_property": ["Our DFT code, r²SCAN single point with Bader charges (6 atoms, 972 k-points): 22 s on 4 vCPUs (Intel Xeon)."]}}